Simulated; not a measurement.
{"formula": "La3Cu2Si4", "space_group": "C2/m", "property": "relaxed structure and formation energy", "method": {"name": "r²SCAN", "program": "dft", "known_error": "On alloys and other crystals with few anions or none in our tests, it missed measured formation enthalpies by 0.05 eV per atom and volumes by 1.5% on average. Its competing phases and elements may have used any of our builds. Put on one zero, their energies agreed within 0.13 meV per atom in nine of ten, but about one magnetic run in fifty ended in another state."}, "notes": ["A learned potential took the relaxation's first steps, and DFT finished it. No distortion of lower symmetry was looked for, except any that an order of spins or orbitals brings, so the crystal may be unstable against one.", "The hull is built from a list of measured and predicted phases of these elements, in the same method. Most of those were relaxed by a learned potential and then loosely by DFT, which in a few left the potential's cell as it was.", "In our tests the cohesive energies of 22 transition metals missed by 0.4 eV per atom on average, and a compound carries its elements' errors in proportion.", "The states at the Fermi level are averaged over about 0.1 eV.", "A label such as La1 counts that element's sites, in the structure's order.", "The formation energy is relative to double hcp La, fcc Cu and diamond Si."], "structure": {"cell": {"a": 11.285, "b": 4.139, "c": 8.352, "beta": 97.56}, "sites": [["La", "2a", 0, 0, 0], ["La", "4i", 0.3378, 0, 0.3332], ["Cu", "4i", 0.3894, 0, 0.7193], ["Si", "4i", 0.0587, 0, 0.3874], ["Si", "4i", 0.2818, 0, 0.94]], "relaxed_in": "r²SCAN", "before_relaxation": {"source": "a calculated one from the Alexandria database", "space_group": "C2/m", "cell": {"a": 11.265, "b": 4.145, "c": 8.364, "beta": 98.21}, "sites": [["La", "2a", 0, 0, 0], ["La", "4i", 0.3374, 0, 0.3325], ["Cu", "4i", 0.3893, 0, 0.7193], ["Si", "4i", 0.0584, 0, 0.3885], ["Si", "4i", 0.2816, 0, 0.9405]]}}, "values": {"formation_energy_eV_per_atom": -0.773, "energy_above_hull_meV_per_atom": 0, "cohesive_energy_eV_per_atom": 5.02, "band_gap_eV": 0.0, "states_at_fermi_level_per_eV_per_atom": 0.48, "unenhanced_sommerfeld_coefficient_mJ_per_K2_per_mol_of_atoms": 1.13, "density_g_per_cm3": 5.63, "volume_Å3_per_atom": 21.49, "magnetic_order": "none", "dimensions_of_bonding": 3, "is_polar": false, "nearest_neighbours_Å": {"Cu–Si": 2.34, "La–Cu": 3.17, "La–Si": 3.21}, "neighbours": {"La1": "8 Si (4 at 3.21, 2 at 3.22 and 2 at 3.28 Å) and 4 Cu at 3.25 Å", "La2": "4 Cu (1 at 3.17, 1 at 3.20 and 2 at 3.28 Å) and 8 Si at 3.22 to 3.26 Å", "Cu": "3 Si (1 at 2.34 and 2 at 2.36 Å) and 6 La at 3.17 to 3.28 Å", "Si1": "2 Cu at 2.36 Å, 1 Si at 2.44 Å and 6 La (3 at 3.22, 2 at 3.23 and 1 at 3.24 Å)", "Si2": "1 Cu at 2.34 Å, 2 Si at 2.45 Å and 6 La at 3.21 to 3.28 Å"}, "lowest_mixture_of_other_formulas": [{"formula": "La2CuSi3", "space_group": "Fmmm", "share_of_atoms": 0.667, "formation_energy_eV_per_atom": -0.811, "structure_is_from": "Alexandria"}, {"formula": "LaCuSi", "space_group": "P6_3/mmc", "share_of_atoms": 0.333, "formation_energy_eV_per_atom": -0.669, "structure_is_from": "the Materials Project"}], "energy_above_that_mixture_meV_per_atom": -9}, "notes_on_the_results": {"notes": ["Another structure of this formula, one from our own calculations in space group P-62m, lies 3 meV per atom above the crystal, which counts as a tie, and has nearly the same volume.", "The relaxed crystal is itself among the listed phases, one from Alexandria.", "No lower state came from starting with parallel or opposed spins."]}, "run_times": {"relaxation_and_ground_state": ["The learned potential PET-MAD, first guess at the structure, which DFT may not use (9 atoms): 13 s on 4 vCPUs (AMD EPYC).", "r²SCAN single point, 4 runs (9 atoms): from 13 s (48 k-points, spin-polarised) to 18 s (240 k-points, light settings) on 4 vCPUs (AMD EPYC), summing to 62 s.", "r²SCAN single point, 9 runs: from 8 s (9 atoms, 200 k-points, spin-polarised, light settings) to 33 s (18 atoms, 120 k-points, spin-polarised, light settings) on 16 vCPUs (AMD EPYC), summing to 2.2 min.", "r²SCAN relaxation (9 atoms, 200 k-points, 5 steps): 9 s on 16 vCPUs (AMD EPYC).", "r²SCAN single point with band energies (9 atoms, 240 k-points, bands at 347 k-points): 15 s on 16 vCPUs (AMD EPYC).", "Together these used 47 vCPU-minutes."]}}